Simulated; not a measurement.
{"formula": "Sc3ZnC2", "space_group": "P6_3/mmc", "property": "a calculation that gave no result", "of": {"calculation": "magnetocrystalline anisotropy", "settings": {"functional": "r2SCAN", "self-consistent": false}}, "method": {"name": "magnetocrystalline anisotropy, for the crystal as relaxed in r²SCAN", "program": "dft"}, "caution": "The crystal's structure or ground state is in some doubt; see the notes after the results.", "structure": {"cell": {"a": 3.373, "c": 19.318}, "sites": [["Sc", "2a", 0, 0, 0], ["Sc", "4f", "1/3", "2/3", 0.1285], ["Zn", "2b", 0, 0, 0.25], ["C", "4f", "1/3", "2/3", 0.5746]], "relaxed_in": "r²SCAN", "starting_structure": "a calculated one from the Open Quantum Materials Database"}, "ground_state": {"method": "r²SCAN", "program": "dft", "energy_above_hull_meV_per_atom": 132, "magnetic_order": "ferromagnetic", "kind_of_order_is_decided_in_this_method": false}, "notes_on_the_results": {"notes": ["The anisotropy is not settled, since the spins' response to spin–orbit coupling could not be solved.", "The remaining notes are on the crystal's structure and ground state.", "The magnetic order is undecided, since the lowest states are too close to rank with confidence. DFT often gives a metal weak moments that the real one lacks, so this one's may not be real."]}, "run_times": {"this_calculation": ["r²SCAN single point with force-theorem magnetic anisotropy, stopped by an error (12 atoms, 242 k-points, spin-polarised): 24 s on 16 vCPUs (Intel Xeon)."]}}